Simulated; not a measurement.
{"step": "SiCl3CH2CHCH2* → CH2CHCH2* + SiCl3*", "face": "NiSi(111)", "about": "Part of a network of reactions for the thermal atomic layer deposition of NiSi on itself. The slab was cut from the crystal at rev-vdW-DF2's lattice (a = 5.156, b = 3.364, c = 5.600 Å), and is 8.2 Å thick, with its lowest 57% of atoms held and Ni and Si outermost. In rev-vdW-DF2 it had the lowest surface energy, by only 1 to 3%, of 39 endings of 9 low-index faces that aren't polar, each in its smallest cell, at chemical potentials midway between those of the film's equilibria with its two neighbouring solids. In rev-vdW-DF2's tests of this slab with Cl, CO and an adatom, a finer k-mesh than the energies' moved an energy of adsorption by up to 0.01 eV (0.8%), a wider cell (where the site was the same) by 0.009 eV (0.7%), and more held layers by 0.03 eV (2.3%), where the percentages are of those energies' mean size.", "method": "Plane-wave PAW DFT in our DFT code. rev-vdW-DF2 made the structures and vibrations, from starts that learned potentials proposed, and r²SCAN+rVV10, optB88-vdW and RPBE are single points on those structures. optB88-vdW is close kin to rev-vdW-DF2, so their agreement shows little, and RPBE has no dispersion, so it binds large fragments too weakly. A star marks what is adsorbed. Each fragment is alone in its cell on a clean face, where a film that grows is crowded and rough. Energies are electronic, with no zero-point energy unless they say so. The slab is Ni42Si48, with its lowest 51 atoms held, in a cell of 1.16 nm² by 27.5 Å, with a dipole correction. Its k-mesh is 2×2 shifted for structures and 3×3 shifted for energies, which are extrapolated from a Gaussian smearing of 0.2 eV. Each energy had a search for lower electronic states. rev-vdW-DF2's also tested for a magnet, and the other methods have spin only where it found one. Wavenumbers are with the slab held still, so by the reduced mass the stretch of a bond to one of its atoms is too low, by up to about half where that atom is much the lighter. Reactants and products are each at their lowest found, and apart, from runs that aren't among those timed here. For a metal complex that any cycle doses, a whole silane, H2, O2, O3 and N2O, that is only among the forms in which it lands from the gas. Free molecules and solids were relaxed in rev-vdW-DF2 too, in cells and meshes of their own, and each method has one cutoff for them and the slab. Atoms count as bonded within 1.22 times the sum of their covalent radii plus 0.1 Å, and hollows of different stacking aren't told apart.", "search": "The learned potential PET-MAD began 36 scans and 80 guesses with the bonds half made, and refined the lowest. Another learned potential climbed from 32 copies of the lowest tops. DFT tried 1 of the lowest paths, and a lower one may exist. Moves between sites and conformers are taken to be faster than the step. One calculator jumped between all these structures, which is the likely cause of any warning on its trajectory's energy.", "known_errors": ["Against 15 barriers of small molecules on Ru, Rh, Ir and NiAl, derived from measurements (three are those of functionals that match molecular beams, one of them RPBE), the mean absolute error was 0.41 eV (46% of the mean size) in rev-vdW-DF2, 0.50 (55%) in r²SCAN+rVV10, 0.35 (39%) in optB88-vdW and 0.16 (18%) in RPBE. On average rev-vdW-DF2 put the 7 from the gas 0.56 eV (77%) too low, the 5 splittings on the surface 0.29 eV (31%) too low and the 3 recombinations 0.28 eV (22%) too high. In rev-vdW-DF2, 29 differences between them of over 0.2 eV (0.87 on average) were 58% off, and 86% had the right sign. So rev-vdW-DF2 missed our pass mark (0.2 eV and 25%, with differences under 50% off and 85% right in sign). RPBE met it. Trends between faces are barely tested. No measured case had a halogen, a precursor or a large ligand, or was on Mo or a silicide.", "A random 162 steps were searched again on PET-MAD alone, about three times as hard and from another seed. In rev-vdW-DF2 its top was over 0.1 eV lower (about 14% of a typical barrier) in 24, and that much higher in 11. Only 10 of the lower ones were converged saddles that lead to the products, and those were at most 0.5 eV lower.", "As a test of the program alone, VASP made r²SCAN+rVV10 single points on the same structures for 1099 steps of smaller fragments without spin. Its barriers differed from our DFT code's by a mean 0.004 eV (0.6% of their mean size), and by at most 0.03."], "outcome": "On the lowest proposed path DFT couldn't converge this step's saddle, so the barrier is only an estimate, which may be too high or too low. The top is no stationary point: DFT relaxed it with its reacting coordinates held where PET-MAD's path was highest, and with springs on any other bond within the adsorbate that was about to part. Its distances from the slab were held too, as a first relaxation slid away from that point or was otherwise unsound. ", "reaction_energy_eV": {"rev-vdW-DF2": -1.0, "r²SCAN+rVV10": -1.12, "optB88-vdW": -0.96, "RPBE": -0.85, "range": "0.27 eV, 27% of their mean size (0.16 eV without RPBE)", "signs": "agree"}, "in_rev-vdW-DF2": {"apart": {"SiCl3CH2CHCH2*": "C to 1 Si (×2)", "CH2CHCH2*": "C to 1 Si (×3)", "SiCl3*": "Si to 1 Si"}, "at_the_top": {"bonds_to_the_slab_Å": {"C1–Si(s)": [1.9], "C4–Si(s)": [1.99], "Si9–Ni(s)": [2.53], "Cl10–Ni(s)": [2.62], "Cl11–Si(s)": [2.41]}, "own_bonds_Å": {"C1–C4": 1.56, "C4–C6": 1.46, "Si9–Cl10": 2.21, "Si9–Cl11": 2.36, "Si9–Cl12": 2.15}, "bader_charge_e": -1.64, "bader_charges_e": {"C1": -0.65, "C4": -0.5, "C6": -0.18, "Si9": 1.56, "Cl10": -0.67, "Cl11": -0.66, "Cl12": -0.7}, "work_function_eV": {"clean": 4.92, "with_it": 5.06}, "d_band_centre_of_the_bonded_atoms_when_clean_eV": -1.96, "largest_move_of_a_slab_atom_Å": 0.35, "structure_Å": "C1 0.00 0.00 1.75; H2 0.25 0.91 2.31; H3 0.48 -0.84 2.27; C4 -1.55 -0.19 1.72; H5 -2.01 0.77 2.01; C6 -2.02 -1.27 2.58; H7 -2.24 -1.05 3.63; H8 -1.67 -2.29 2.38; Si9 -4.63 -1.37 2.18; Cl10 -4.83 0.83 2.31; Cl11 -6.82 -2.23 2.04; Cl12 -4.76 -1.85 4.27; Si(s) 0.72 0.13 -0.01; Si(s) -2.34 -0.62 -0.05; Ni(s) -4.55 -1.47 -0.35; Ni(s) -4.02 1.09 -0.16; Si(s) -6.13 -3.04 -0.11"}}, "notes": ["SiCl3CH2CHCH2* is taken as it lands from the gas, with no full bond from its Si to the slab. A form with one may be much lower, and may be the one in which it lands on another face."], "run_times": ["a search for a fragment's poses with the learned potential PET-MAD (102 atoms): 1,274 s on 16 vCPUs (AMD EPYC).", "a search for a step's saddles with the learned potential PET-MAD (102 atoms): 3,957 s on 16 vCPUs (AMD EPYC).", "rev-vdW-DF2 search for a saddle and its ends in our DFT code, with the learned potential PET-MAD choosing the steps, 2 runs (102 atoms): 914 to 5,434 s each on 16 vCPUs (AMD EPYC).", "rev-vdW-DF2 relaxation of a slab in our DFT code (90 atoms): 40 s on 16 vCPUs (AMD EPYC).", "rev-vdW-DF2 single point on a slab in our DFT code, with a search for lower electronic states, 3 runs (90 to 102 atoms): 25 to 393 s each on 16 vCPUs (AMD EPYC).", "r²SCAN+rVV10 single point on a slab in our DFT code, with a search for lower electronic states, 2 runs (90 to 102 atoms): 171 to 289 s each on 16 vCPUs (AMD EPYC).", "optB88-vdW single point on a slab in our DFT code, with a search for lower electronic states, 2 runs (90 to 102 atoms): 38 to 102 s each on 16 vCPUs (AMD EPYC).", "RPBE single point on a slab in our DFT code, with a search for lower electronic states, 2 runs (90 to 102 atoms): 40 to 78 s each on 16 vCPUs (AMD EPYC).", "searches for saddles and their ends with a learned potential, and not DFT (102 atoms): 30 s on one shared H100.", "rev-vdW-DF2 relaxation of a held top in our DFT code, with the learned potential PET-MAD choosing the steps (102 atoms): 128 s on 16 vCPUs (AMD EPYC).", "rev-vdW-DF2 force constants of an adsorbate by finite differences in our DFT code, 2 runs (102 atoms): 758 to 881 s each on 16 vCPUs (AMD EPYC)."]}